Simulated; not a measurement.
{"title": "On GaF₃(01-12) at its fivefold site, one Ga atom takes 1 PEt₃", "sort": "ligand addition", "process": "A model of a step in thermal atomic layer etching. Materials and reagents are varied systematically, so this pair needn't be a known or workable etch.", "surface": "GaF₃(01-12) at its fivefold site. The reacting atom is one of the top Ga atoms, chosen for its low coordination. It starts with 5 F as neighbours, of which no F is terminal.", "notation": "Each energy is that of its equation's right side less the left, so it's negative where energy is released. What isn't in square brackets is a gas. PEt₃ is triethylphosphine.", "series": [{"series": "On fluorides and fluorinated surfaces, a metal atom takes 1 PEt₃", "what_changes": "the surface", "here": "GaF₃(01-12) at its fivefold site"}, {"series": "On GaF₃(01-12) at its fivefold site, one Ga atom takes 1 of a neutral base", "what_changes": "the ligand", "here": "PEt₃"}, {"series": "On GaF₃(01-12) at its fivefold site, one Ga atom takes one PEt₃ after another", "what_changes": "their number", "here": 1}], "method": {"slab": "The slab was cut from the crystal, at r²SCAN+rVV10's lattice, as a stoichiometric and nonpolar one whose ending the learned potential PET-MAD chose. Both its sides were relaxed in r²SCAN+rVV10 before its lowest atoms were held. For this record DFT relaxed all but the 56 held atoms of the slab's 192 (Ga₄₈F₁₄₄), in a periodic cell of 14.21 by 14.21 Å at 86° (2.01 nm²) that is 30 Å high.", "dft": "Plane-wave PAW DFT in our DFT code, with a cutoff of 570 eV (around which the plane waves fade out), the Γ point alone, Gaussian smearing of 0.02 eV and a dipole correction. Each gas is one molecule in a box, at the same cutoff. Structures were converged on r²SCAN+rVV10's own forces, to 0.03 eV/Å unless a doubt says otherwise, by our optimiser, in which a learned potential only chooses the next point. Each energy is then a single point with a search for lower electronic states, magnetic ones included. The values in HSE06-D3(BJ), rev-vdW-DF2, RPBE and ωB97M-V are such single points on r²SCAN+rVV10's structures, and not those methods' own minima or saddles. RPBE has no dispersion term, so can put a state that dispersion binds, as it does a large adsorbed molecule, far too high.", "search": "Each changed surface was searched with the potential PET-MAD-S 1.6, learned from r²SCAN without spin, with D3(BJ) added, in 144 to 480 relaxations from random starts, short hot dynamics, ligands placed anew and hops of anions. Only forms in which every ligand is whole and bonded to the reacting atom, and no other metal atom has moved by over 1.6 Å, were counted. Those counts include a deeper search, from new starts and with more moves of anions, for the surface without its Ga atom and 3 F. The vacancy was also searched without the limit on moves. More starts were then made from these states' forms and their relatives' (with other ligands, or more or fewer, on this slab or a like one), and most were first relaxed and ranked with a second learned potential. Such a start led DFT to the given form of [the surface without its Ga atom and 3 F, with its other metal atoms free to change sites]. This record's counts and times leave out that ranking, and the starts that weren't kept. Molecules' shapes and spins were searched with the learned potential OrbMol-v2. DFT relaxed the lowest one or few of each, and its own lowest is given. A lower form may exist.", "crystal": "The bulk crystal is GaF₃ in the space group R-3c, relaxed in r²SCAN+rVV10, with a 5×5×5 mesh of k-points."}, "known_errors": ["This sort of step hasn't been checked against measurements on surfaces.", "A search with twice the effort and another seed led DFT to a form of one of the changed surfaces over 0.1 eV lower in 11 of 46 repeated cases (by up to 1.33 eV). Those repeats were made without any deeper search. On halides, slabs with 1.5 to 2.1 times the atoms changed 12 cases' energies by 0.076 eV on average (2.1% of their mean size), and by at most 0.22. VASP, on the same structures and where it found the same total moments, changed 26 cases' energies by 0.035 eV on average (1.3% of their mean size), and by at most 0.18. A finer k-mesh changed 24 cases' energies by 0.007 eV on average (0.2% of their mean size), and by at most 0.08.", "With two or more ligands on the atom, one search alone can miss a far lower form. ", "Molecules and crystals passed our check of the changes between like cases, against measured or tabulated enthalpies, which include the vibrations that these energies lack. r²SCAN+rVV10's mean errors, with their shares of the enthalpies' mean size, were 0.17 eV (5%) for 19 sublimations of halides, 0.10 eV (9%) for 13 gaseous dimers and adducts, 0.31 eV (33%) for 9 gas reactions that each exchange two to four F for Cl (half of it from InF₃ alone) and 0.33 eV (35%) for 4 reactions that form gaseous acetylacetonates. In the first two groups its values mostly lie above the enthalpies. On r²SCAN+rVV10's structures the four shares were 4, 8, 50 and 52% in HSE06-D3(BJ); 11, 10, 39 and 46% in rev-vdW-DF2; 43, 42, 41 and 53% in RPBE; 4, 5, 35 and 24% in ωB97M-V.", "Energies are electronic ones, extrapolated to no smearing, with no zero-point, thermal or entropy terms and no spin–orbit coupling. They hold for this slab and coverage, and the slab's size wasn't varied for this case.", "These are differences between minima. No barrier was calculated, nor any decomposition of the ligands, and each gas is the one written molecule, though some would condense or form larger ones."], "values": [{"quantity": "energy to take up the last ligand", "definition": "[the starting surface] + PEt₃ → [the surface with 1 PEt₃ on its Ga atom]", "eV": {"r²SCAN+rVV10": -2.6, "HSE06-D3(BJ)": -2.44, "rev-vdW-DF2": -2.29, "RPBE": -0.89, "ωB97M-V": -2.48}, "agreement": "The 4 methods with dispersion agree on the sign, and span 0.31 eV, or 12% of r²SCAN+rVV10's value. RPBE, without dispersion, has the same sign as r²SCAN+rVV10."}, {"quantity": "energy for the atom to leave with its ligands", "definition": "[the surface with 1 PEt₃ on its Ga atom] → [the surface without its Ga atom and 3 F] + GaF₃(PEt₃)", "eV": {"r²SCAN+rVV10": 5.36, "HSE06-D3(BJ)": 4.74, "rev-vdW-DF2": 4.24, "RPBE": 1.72, "ωB97M-V": 5.18}, "agreement": "The 4 methods with dispersion agree on the sign, and span 1.12 eV, or 21% of r²SCAN+rVV10's value. RPBE, without dispersion, has the same sign as r²SCAN+rVV10."}, {"quantity": "energy for the atom to leave as its plain halide", "definition": "[the starting surface] → [the surface without its Ga atom and 3 F] + GaF₃", "eV": {"r²SCAN+rVV10": 4.76, "HSE06-D3(BJ)": 4.23, "rev-vdW-DF2": 3.73, "RPBE": 2.28, "ωB97M-V": 4.55}, "agreement": "The 4 methods with dispersion agree on the sign, and span 1.03 eV, or 22% of r²SCAN+rVV10's value. RPBE, without dispersion, has the same sign as r²SCAN+rVV10."}, {"quantity": "energy of the whole removal from this site", "definition": "[the starting surface] + PEt₃ → [the surface without its Ga atom and 3 F] + GaF₃(PEt₃)", "eV": {"r²SCAN+rVV10": 2.76, "HSE06-D3(BJ)": 2.3, "rev-vdW-DF2": 1.96, "RPBE": 0.83, "ωB97M-V": 2.7}, "agreement": "The 4 methods with dispersion agree on the sign, and span 0.80 eV, or 29% of r²SCAN+rVV10's value. RPBE, without dispersion, has the same sign as r²SCAN+rVV10."}, {"quantity": "energy of the vacancy's healing", "definition": "[the surface without its Ga atom and 3 F] → [the surface without its Ga atom and 3 F, with its other metal atoms free to change sites]", "eV": {"r²SCAN+rVV10": -1.06, "HSE06-D3(BJ)": -1.05, "rev-vdW-DF2": -1.06, "RPBE": -1.36, "ωB97M-V": -1.1}, "agreement": "The 4 methods with dispersion agree on the sign, and span 0.05 eV, or 5% of r²SCAN+rVV10's value. RPBE, without dispersion, has the same sign as r²SCAN+rVV10."}, {"quantity": "energy of the whole removal from the bulk crystal", "definition": "[one Ga atom's share of the bulk crystal] + PEt₃ → GaF₃(PEt₃)", "eV": {"r²SCAN+rVV10": 0.93, "HSE06-D3(BJ)": 0.6, "rev-vdW-DF2": 0.44, "RPBE": -0.31, "ωB97M-V": 0.91}, "agreement": "The 4 methods with dispersion agree on the sign, and span 0.49 eV, or 53% of r²SCAN+rVV10's value. RPBE, without dispersion, has the opposite sign to r²SCAN+rVV10."}], "notes": ["In the search for the surface with 1 PEt₃ on its Ga atom, the learned potential met a form 0.22 eV below its own lowest, in which a ligand broke up or bonded to another atom than a metal's, and which DFT didn't calculate. That form was passed over, so the state may be metastable.", "The energies of leaving and removal are to the vacancy at the atom's own site. Adding the energy of healing gives them once its neighbours have moved."], "states": {"about": "All of these are r²SCAN+rVV10's, unless a key names another method. An atom's number is its place in the cell, and a bonded neighbour is any atom within about 1.3 times the sum of the covalent radii. A slab's gap and edges are those of the whole thin slab at its k-points, surface states and underside included, so they aren't the material's own. Where a molecule has no bound empty level, its LUMO is a state of its box. The dipole is the whole cell's, and is positive where its positive end is on top. Numbers differ from state to state. Positions are those of the reacting atom, its ligands and their bonded neighbours, or of the atoms around a vacancy, with the vacuum along +z.", "each": [{"state": "the starting surface", "formula": "Ga₄₈F₁₄₄", "bonded_neighbours_Å": {"Ga44": "F173 1.83, F96 1.84, F172 1.84, F171 1.85, F175 1.85"}, "bonds_that_tie_it_to_the_surface_Å": {"Ga44": [1.83, 1.84, 1.84, 1.85, 1.85]}, "bader_charges_e": {"Ga44": 2.23}, "gap_eV": {"r²SCAN+rVV10": 4.49, "HSE06-D3(BJ)": 6.03}, "band_edges_from_the_vacuum_eV": {"r²SCAN+rVV10": {"highest_filled": -10.25, "lowest_empty": -5.76}, "HSE06-D3(BJ)": {"highest_filled": -11.43, "lowest_empty": -5.4}}, "dipole_e_Å": 0.0, "positions_Å": "Ga44 1.17 7.77 14.68; F96 -0.48 7.32 15.37; F171 2.97 8.10 14.45; F172 1.01 9.45 15.44; F173 0.60 8.18 12.99; F175 1.55 5.98 14.48"}, {"state": "the surface with 1 PEt₃ on its Ga atom", "formula": "Ga₄₈PC₆H₁₅F₁₄₄", "other_starts_relaxed_by_dft_lie_higher_by_eV": [0.1, 0.1], "bonded_neighbours_Å": {"Ga44": "F96 1.91, F171 1.92, F175 1.94, F172 1.94, F173 2.01, P193 2.42"}, "bonds_that_tie_it_to_the_surface_Å": {"Ga44": [1.91, 1.92, 1.94, 1.94, 2.01]}, "ligands'_bonds_to_metal_atoms_Å": ["PEt₃: P193–Ga44 2.42"], "rise_from_its_starting_place_Å": 0.44, "bader_charges_e": {"Ga44": 1.95, "P193": 1.61, "sum over the ligands": 0.51}, "gap_eV": {"r²SCAN+rVV10": 3.25, "HSE06-D3(BJ)": 4.19}, "band_edges_from_the_vacuum_eV": {"r²SCAN+rVV10": {"highest_filled": -7.82, "lowest_empty": -4.57}, "HSE06-D3(BJ)": {"highest_filled": -8.4, "lowest_empty": -4.21}}, "dipole_e_Å": 1.33, "positions_Å": "Ga44 1.27 7.70 15.12; F96 -0.58 7.28 15.30; F171 3.03 8.13 14.46; F172 0.91 9.59 15.36; F173 0.76 8.04 13.20; F175 1.58 5.89 14.50; P193 1.52 7.51 17.52; C194 -0.10 7.07 18.23; C195 -0.06 6.73 19.72; C196 2.70 6.24 18.12; C197 3.48 6.59 19.39; C198 1.95 9.15 18.24; C199 0.74 9.99 18.63; H200 -0.78 7.90 18.02; H201 -0.46 6.22 17.66; H202 0.38 7.53 20.32; H203 -1.08 6.57 20.07; H204 0.51 5.82 19.90; H205 2.09 5.35 18.26; H206 3.40 6.03 17.32; H207 4.07 5.72 19.69; H208 2.83 6.86 20.22; H209 4.18 7.41 19.20; H210 2.58 8.96 19.11; H211 2.57 9.66 17.51; H212 0.19 9.56 19.47; H213 1.08 10.99 18.92; H214 0.04 10.13 17.80"}, {"state": "PEt₃", "formula": "PC₆H₁₅", "other_starts_relaxed_by_dft_lie_higher_by_eV": [0.1], "bader_charges_e": {"P1": 1.51}}, {"state": "the surface without its Ga atom and 3 F", "formula": "Ga₄₇F₁₄₁", "other_starts_relaxed_by_dft_lie_higher_by_eV": [0.08, 0.1, 0.12, 0.19], "bonded_neighbours_Å": {"F170": "Ga40 1.77", "F172": "Ga44 1.72", "F95": "Ga15 1.73", "Ga47": "F180 1.72, F158 1.84, F173 1.89, F166 1.92, F76 1.93", "Ga44": "F172 1.72, F168 1.85, F169 1.89, F98 1.91, F171 1.92", "Ga45": "F179 1.72, F140 1.83, F127 1.86, F148 1.94, F167 1.97", "Ga31": "F174 1.86, F138 1.87, F141 1.90, F139 1.91, F137 1.92, F140 1.94"}, "gap_eV": {"r²SCAN+rVV10": 4.33, "HSE06-D3(BJ)": 5.87}, "dipole_e_Å": 0.64, "positions_Å": "Ga31 8.52 7.81 14.83; Ga44 1.09 4.17 14.93; Ga45 5.00 7.67 15.12; Ga47 1.45 11.27 14.92; F95 12.64 7.85 16.36; F170 0.66 8.26 12.97; F172 1.39 5.84 15.25"}, {"state": "GaF₃(PEt₃)", "formula": "GaPC₆H₁₅F₃", "other_starts_relaxed_by_dft_lie_higher_by_eV": [0.09], "bonded_neighbours_Å": {"Ga1": "F3 1.76, F4 1.76, F2 1.77, P5 2.37"}, "bader_charges_e": {"Ga1": 1.89, "F2": -0.75, "F3": -0.75, "F4": -0.75, "P5": 1.69}, "homo_lumo_gap_eV": {"r²SCAN+rVV10": 6.62, "HSE06-D3(BJ)": 7.09}, "positions_Å": "Ga1 7.64 11.21 10.15; F2 8.86 11.32 11.42; F3 6.06 10.68 10.74; F4 7.58 12.63 9.10; P5 8.38 9.42 8.80; C6 9.70 8.50 9.65; C7 9.23 7.93 10.99; C8 7.03 8.25 8.46; C9 7.42 6.97 7.73; C10 9.05 9.97 7.20; C11 10.11 11.07 7.36; H12 10.51 9.22 9.81; H13 10.08 7.72 8.98; H14 10.06 7.43 11.49; H15 8.88 8.73 11.64; H16 8.43 7.20 10.86; H17 6.56 8.04 9.42; H18 6.28 8.82 7.89; H19 7.88 7.18 6.76; H20 6.54 6.35 7.56; H21 8.13 6.38 8.32; H22 9.45 9.11 6.66; H23 8.20 10.35 6.62; H24 9.69 11.93 7.88; H25 10.97 10.71 7.92; H26 10.46 11.40 6.38"}, {"state": "GaF₃", "formula": "GaF₃", "bonded_neighbours_Å": {"Ga1": "F4 1.72, F2 1.72, F3 1.72"}, "bader_charges_e": {"Ga1": 2.07, "F4": -0.69}}, {"state": "the surface without its Ga atom and 3 F, with its other metal atoms free to change sites", "formula": "Ga₄₇F₁₄₁", "other_starts_relaxed_by_dft_lie_higher_by_eV": [0.74, 0.94, 0.95, 1.15, 1.26], "bonded_neighbours_Å": {"F172": "Ga45 1.95, Ga44 1.96", "Ga45": "F95 1.85, F170 1.86, F169 1.90, F172 1.95, F97 1.98, F96 1.99", "F169": "Ga45 1.90, Ga47 1.97", "F170": "Ga45 1.86, Ga40 1.89", "F95": "Ga45 1.85, Ga15 1.92", "Ga15": "F174 1.71, F179 1.89, F99 1.90, F177 1.91, F95 1.92", "Ga31": "F139 1.72, F138 1.84, F137 1.90, F166 1.91, F127 2.01", "Ga16": "F102 1.85, F101 1.87, F100 1.89, F177 1.90, F99 1.91, F98 1.93"}, "gap_eV": {"r²SCAN+rVV10": 4.44, "HSE06-D3(BJ)": 5.98}, "dipole_e_Å": 0.3}]}, "run_times": ["r²SCAN+rVV10 relaxation in our DFT code, with the learned potential PET-MAD choosing the steps, 15 runs (188 to 214 atoms): 59 to 498 s each on 16 vCPUs (AMD EPYC, AMD EPYC 9755, Intel Xeon).", "r²SCAN+rVV10 single point in our DFT code, with a search for lower electronic states, 15 runs (188 to 214 atoms): 98 to 435 s each on 16 vCPUs (AMD EPYC, AMD EPYC 9755, Intel Xeon).", "search for low forms with the learned potential PET-MAD and D3(BJ), 5 runs (188 to 214 atoms): 2,524 to 4,671 s each on 16 vCPUs (AMD EPYC, Intel Xeon).", "search for low forms with the learned potential PET-MAD and D3(BJ) (192 atoms): 2,441 s on 32 vCPUs (Intel Xeon).", "rev-vdW-DF2 single point in our DFT code, with a search for lower electronic states, 4 runs (188 to 214 atoms): 71 to 220 s each on 16 vCPUs (AMD EPYC, AMD EPYC 9755).", "RPBE single point in our DFT code, with a search for lower electronic states, 4 runs (188 to 214 atoms): 50 to 176 s each on 16 vCPUs (AMD EPYC, AMD EPYC 9755).", "HSE06-D3(BJ) single point in our DFT code, with a search for lower electronic states, 2 runs (188 to 192 atoms): 20 to 21 s each on one H200.", "ωB97M-V single point in our DFT code, with a search for lower electronic states (192 atoms): 58 s on one H200.", "HSE06-D3(BJ) single point in our DFT code, with a search for lower electronic states (214 atoms): 1,187 s on 16 vCPUs (Intel Xeon 6975P-C).", "a run of our DFT code that needed more memory (214 atoms): 945 s on 16 vCPUs (AMD EPYC 9755).", "ωB97M-V single point in our DFT code, with a search for lower electronic states, 3 runs (188 to 214 atoms): 59 to 80 s each on one H100.", "search for a molecule's low forms with the learned potential OrbMol-v2, 3 runs (4 to 26 atoms): 16 to 106 s each on 8 vCPUs (AMD EPYC, Intel Xeon).", "r²SCAN+rVV10 relaxation of a molecule in our DFT code, with the learned potential OrbMol-v2 choosing the steps, 5 runs (4 to 26 atoms): 16 to 60 s each on 16 vCPUs (AMD EPYC).", "r²SCAN+rVV10 single point of a molecule in our DFT code, with a search for lower electronic states, 3 runs (4 to 22 atoms): 29 to 63 s each on 8 vCPUs (AMD EPYC).", "rev-vdW-DF2 single point of a molecule in our DFT code, with a search for lower electronic states, 2 runs (4 to 22 atoms): 20 to 40 s each on 8 vCPUs (AMD EPYC).", "RPBE single point of a molecule in our DFT code, with a search for lower electronic states, 2 runs (4 to 22 atoms): 10 to 18 s each on 8 vCPUs (AMD EPYC).", "HSE06-D3(BJ) single point of a molecule in our DFT code, with a search for lower electronic states (22 atoms): 15 s on one H200.", "ωB97M-V single point of a molecule in our DFT code, with a search for lower electronic states (22 atoms): 21 s on one H200.", "r²SCAN+rVV10 single point of a molecule in our DFT code, with a search for lower electronic states, 2 runs (26 atoms): 49 to 67 s each on 16 vCPUs (AMD EPYC, Intel Xeon).", "rev-vdW-DF2 single point of a molecule in our DFT code, with a search for lower electronic states (26 atoms): 29 s on 16 vCPUs (AMD EPYC).", "RPBE single point of a molecule in our DFT code, with a search for lower electronic states (26 atoms): 68 s on 16 vCPUs (Intel Xeon).", "HSE06-D3(BJ) single point of a molecule in our DFT code, with a search for lower electronic states (26 atoms): 169 s on 16 vCPUs (Intel Xeon).", "ωB97M-V single point of a molecule in our DFT code, with a search for lower electronic states (26 atoms): 171 s on 16 vCPUs (AMD EPYC).", "HSE06-D3(BJ) single point of a molecule in our DFT code, with a search for lower electronic states (4 atoms): 23 s on 8 vCPUs (AMD EPYC).", "ωB97M-V single point of a molecule in our DFT code, with a search for lower electronic states (4 atoms): 61 s on 8 vCPUs (AMD EPYC).", "HSE06-D3(BJ) single point in our DFT code, with a search for lower electronic states (188 atoms): 21 s on one H100.", "r²SCAN+rVV10 single point of the bulk crystal in our DFT code, with a search for lower electronic states (8 atoms): 5 s on 16 vCPUs (AMD EPYC).", "rev-vdW-DF2 single point of the bulk crystal in our DFT code, with a search for lower electronic states (8 atoms): 5 s on 16 vCPUs (AMD EPYC).", "RPBE single point of the bulk crystal in our DFT code, with a search for lower electronic states (8 atoms): 4 s on 16 vCPUs (AMD EPYC).", "HSE06-D3(BJ) single point of the bulk crystal in our DFT code, with a search for lower electronic states (8 atoms): 56 s on 16 vCPUs (AMD EPYC).", "ωB97M-V single point of the bulk crystal in our DFT code, with a search for lower electronic states (8 atoms): 18 s on one H200."]}